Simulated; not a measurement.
{"series": "recombinative desorption, as the reaction changes (crystal: Si₀.₅Ge₀.₅; face: (001)-2×1; cover of the other sites: H; site: the two atoms of one dimer; site's atoms: Ge and Ge; strain: that of growth on Si)", "what_changes": "the reaction", "about": "These values are gathered from the members' own records, and the series may have further members that aren't given here. A pair of members is compared in the methods that have both. The methods disagree on it if two put it in opposite orders, each by more than any stated margin, and it's otherwise too close to tell if one is within that margin. Signs are counted likewise. A percentage is null where the mean size is within the margin. Agreement between methods doesn't show that they're right.", "quantities": [{"quantity": "the barrier from the lowest earlier minimum on the surface to the saddle, in eV", "methods_and_checks": ["Plane-wave PAW DFT on slabs in the DFT code, with no zero-point terms. A learned potential proposed the structures, r²SCAN+rVV10 converged them, and any other method is a single point on those. This sort of step missed our check against measurements. Against 6 measured barriers to the desorption of H₂ from Si, Ge and diamond, and of HCl and HBr from Ge, with zero-point terms added and the lowest of our mechanisms for each, r²SCAN+rVV10 was off by 0.33 eV on average (15% of their mean size), and too high in 4. On the same structures the error was 0.34 eV (15%) in HSE06-D3(BJ), 0.43 eV (19%) in rev-vdW-DF2, 0.49 eV (21%) in RPBE. Of 8 differences over 0.3 eV between those cases, r²SCAN+rVV10 had the right sign in 8, and was off by 0.63 eV (39%) on average. Most of the references rest on desorption peaks with an assumed prefactor, and are uncertain by about 15%. The largest misses, on diamond, are each for one mechanism. RPBE has no dispersion term, so can put a state that dispersion binds, as it does a large adsorbed molecule, far too high. The methods' agreement is therefore also counted without it. A value “on a cluster” is a hybrid's on the slab, corrected to the named method on a cluster that is cut from it, and so isn't independent of that hybrid's."], "members": [{"member": "Cl* + H* → HCl(g), at the two atoms of one dimer (Ge–Cl and Ge–H)", "r²SCAN+rVV10": 1.82, "HSE06-D3(BJ)": 1.82, "rev-vdW-DF2": 1.53, "RPBE": 1.55, "ωB97M-V on a cluster": 1.99}, {"member": "H* + H* → H₂(g), at the two atoms of one dimer (Ge–H and Ge–H)", "note": "Its own record lists a doubt.", "r²SCAN+rVV10": 2.24, "HSE06-D3(BJ)": 2.26, "rev-vdW-DF2": 1.97, "RPBE": 2.01, "ωB97M-V on a cluster": 2.5}], "agreement": {"margin": 0.03, "all methods but RPBE and ωB97M-V on a cluster": {"on_each_member's_sign": {"agree": 2, "disagree": 0}, "on_each_pair's_order": {"agree": 1, "disagree": 0}}, "all methods": {"on_each_member's_sign": {"agree": 2, "disagree": 0}, "on_each_pair's_order": {"agree": 1, "disagree": 0}}, "HSE06-D3(BJ) against r²SCAN+rVV10": {"on_each_member's_sign": {"agree": 2, "disagree": 0}, "on_each_pair's_order": {"agree": 1, "disagree": 0}, "mean_difference": 0.01, "mean_absolute_difference_as_percent_of_the_mean_size": 0.5, "mean_absolute_difference_in_changes_between_members_as_percent_of_their_mean_size": 4.8}, "rev-vdW-DF2 against r²SCAN+rVV10": {"on_each_member's_sign": {"agree": 2, "disagree": 0}, "on_each_pair's_order": {"agree": 1, "disagree": 0}, "mean_difference": -0.28, "mean_absolute_difference_as_percent_of_the_mean_size": 13.8, "mean_absolute_difference_in_changes_between_members_as_percent_of_their_mean_size": 4.8}, "RPBE against r²SCAN+rVV10": {"on_each_member's_sign": {"agree": 2, "disagree": 0}, "on_each_pair's_order": {"agree": 1, "disagree": 0}, "mean_difference": -0.25, "mean_absolute_difference_as_percent_of_the_mean_size": 12.3, "mean_absolute_difference_in_changes_between_members_as_percent_of_their_mean_size": 9.5}, "ωB97M-V on a cluster against r²SCAN+rVV10": {"on_each_member's_sign": {"agree": 2, "disagree": 0}, "on_each_pair's_order": {"agree": 1, "disagree": 0}, "mean_difference": 0.215, "mean_absolute_difference_as_percent_of_the_mean_size": 10.6, "mean_absolute_difference_in_changes_between_members_as_percent_of_their_mean_size": 21.4}}}, {"quantity": "the largest rise on the whole way from the reactants to the products, any desorption included, in eV", "methods_and_checks": ["Plane-wave PAW DFT on slabs in the DFT code, with no zero-point terms. A learned potential proposed the structures, r²SCAN+rVV10 converged them, and any other method is a single point on those. This sort of step missed our check against measurements. Against 6 measured barriers to the desorption of H₂ from Si, Ge and diamond, and of HCl and HBr from Ge, with zero-point terms added and the lowest of our mechanisms for each, r²SCAN+rVV10 was off by 0.33 eV on average (15% of their mean size), and too high in 4. On the same structures the error was 0.34 eV (15%) in HSE06-D3(BJ), 0.43 eV (19%) in rev-vdW-DF2, 0.49 eV (21%) in RPBE. Of 8 differences over 0.3 eV between those cases, r²SCAN+rVV10 had the right sign in 8, and was off by 0.63 eV (39%) on average. Most of the references rest on desorption peaks with an assumed prefactor, and are uncertain by about 15%. The largest misses, on diamond, are each for one mechanism. RPBE has no dispersion term, so can put a state that dispersion binds, as it does a large adsorbed molecule, far too high. The methods' agreement is therefore also counted without it. A value “on a cluster” is a hybrid's on the slab, corrected to the named method on a cluster that is cut from it, and so isn't independent of that hybrid's."], "members": [{"member": "Cl* + H* → HCl(g), at the two atoms of one dimer (Ge–Cl and Ge–H)", "r²SCAN+rVV10": 2.11, "HSE06-D3(BJ)": 2.08, "rev-vdW-DF2": 1.72, "RPBE": 1.55, "ωB97M-V on a cluster": 2.15}, {"member": "H* + H* → H₂(g), at the two atoms of one dimer (Ge–H and Ge–H)", "note": "Its own record lists a doubt.", "r²SCAN+rVV10": 2.24, "HSE06-D3(BJ)": 2.26, "rev-vdW-DF2": 1.97, "RPBE": 2.01, "ωB97M-V on a cluster": 2.5}], "agreement": {"margin": 0.03, "all methods but RPBE and ωB97M-V on a cluster": {"on_each_member's_sign": {"agree": 2, "disagree": 0}, "on_each_pair's_order": {"agree": 1, "disagree": 0}}, "all methods": {"on_each_member's_sign": {"agree": 2, "disagree": 0}, "on_each_pair's_order": {"agree": 1, "disagree": 0}}, "HSE06-D3(BJ) against r²SCAN+rVV10": {"on_each_member's_sign": {"agree": 2, "disagree": 0}, "on_each_pair's_order": {"agree": 1, "disagree": 0}, "mean_difference": -0.005, "mean_absolute_difference_as_percent_of_the_mean_size": 1.1, "mean_absolute_difference_in_changes_between_members_as_percent_of_their_mean_size": 38.5}, "rev-vdW-DF2 against r²SCAN+rVV10": {"on_each_member's_sign": {"agree": 2, "disagree": 0}, "on_each_pair's_order": {"agree": 1, "disagree": 0}, "mean_difference": -0.33, "mean_absolute_difference_as_percent_of_the_mean_size": 15.2, "mean_absolute_difference_in_changes_between_members_as_percent_of_their_mean_size": 92.3}, "RPBE against r²SCAN+rVV10": {"on_each_member's_sign": {"agree": 2, "disagree": 0}, "on_each_pair's_order": {"agree": 1, "disagree": 0}, "mean_difference": -0.395, "mean_absolute_difference_as_percent_of_the_mean_size": 18.2, "mean_absolute_difference_in_changes_between_members_as_percent_of_their_mean_size": 253.8}, "ωB97M-V on a cluster against r²SCAN+rVV10": {"on_each_member's_sign": {"agree": 2, "disagree": 0}, "on_each_pair's_order": {"agree": 1, "disagree": 0}, "mean_difference": 0.15, "mean_absolute_difference_as_percent_of_the_mean_size": 6.9, "mean_absolute_difference_in_changes_between_members_as_percent_of_their_mean_size": 169.2}}}, {"quantity": "the reaction energy, in eV", "methods_and_checks": ["Plane-wave PAW DFT on slabs in the DFT code, with no zero-point terms. A learned potential proposed the structures, r²SCAN+rVV10 converged them, and any other method is a single point on those. This sort of step missed our check against measurements. Against 6 measured barriers to the desorption of H₂ from Si, Ge and diamond, and of HCl and HBr from Ge, with zero-point terms added and the lowest of our mechanisms for each, r²SCAN+rVV10 was off by 0.33 eV on average (15% of their mean size), and too high in 4. On the same structures the error was 0.34 eV (15%) in HSE06-D3(BJ), 0.43 eV (19%) in rev-vdW-DF2, 0.49 eV (21%) in RPBE. Of 8 differences over 0.3 eV between those cases, r²SCAN+rVV10 had the right sign in 8, and was off by 0.63 eV (39%) on average. Most of the references rest on desorption peaks with an assumed prefactor, and are uncertain by about 15%. The largest misses, on diamond, are each for one mechanism. RPBE has no dispersion term, so can put a state that dispersion binds, as it does a large adsorbed molecule, far too high. The methods' agreement is therefore also counted without it. A value “on a cluster” is a hybrid's on the slab, corrected to the named method on a cluster that is cut from it, and so isn't independent of that hybrid's."], "members": [{"member": "Cl* + H* → HCl(g), at the two atoms of one dimer (Ge–Cl and Ge–H)", "r²SCAN+rVV10": 2.11, "HSE06-D3(BJ)": 2.08, "rev-vdW-DF2": 1.72, "RPBE": 1.41, "ωB97M-V on a cluster": 2.15}, {"member": "H* + H* → H₂(g), at the two atoms of one dimer (Ge–H and Ge–H)", "note": "Its own record lists a doubt.", "r²SCAN+rVV10": 1.42, "HSE06-D3(BJ)": 1.42, "rev-vdW-DF2": 1.01, "RPBE": 0.87, "ωB97M-V on a cluster": 1.52}], "agreement": {"margin": 0.03, "all methods but RPBE and ωB97M-V on a cluster": {"on_each_member's_sign": {"agree": 2, "disagree": 0}, "on_each_pair's_order": {"agree": 1, "disagree": 0}}, "all methods": {"on_each_member's_sign": {"agree": 2, "disagree": 0}, "on_each_pair's_order": {"agree": 1, "disagree": 0}}, "HSE06-D3(BJ) against r²SCAN+rVV10": {"on_each_member's_sign": {"agree": 2, "disagree": 0}, "on_each_pair's_order": {"agree": 1, "disagree": 0}, "mean_difference": -0.015, "mean_absolute_difference_as_percent_of_the_mean_size": 0.8, "mean_absolute_difference_in_changes_between_members_as_percent_of_their_mean_size": 4.3}, "rev-vdW-DF2 against r²SCAN+rVV10": {"on_each_member's_sign": {"agree": 2, "disagree": 0}, "on_each_pair's_order": {"agree": 1, "disagree": 0}, "mean_difference": -0.4, "mean_absolute_difference_as_percent_of_the_mean_size": 22.7, "mean_absolute_difference_in_changes_between_members_as_percent_of_their_mean_size": 2.9}, "RPBE against r²SCAN+rVV10": {"on_each_member's_sign": {"agree": 2, "disagree": 0}, "on_each_pair's_order": {"agree": 1, "disagree": 0}, "mean_difference": -0.625, "mean_absolute_difference_as_percent_of_the_mean_size": 35.4, "mean_absolute_difference_in_changes_between_members_as_percent_of_their_mean_size": 21.7}, "ωB97M-V on a cluster against r²SCAN+rVV10": {"on_each_member's_sign": {"agree": 2, "disagree": 0}, "on_each_pair's_order": {"agree": 1, "disagree": 0}, "mean_difference": 0.07, "mean_absolute_difference_as_percent_of_the_mean_size": 4.0, "mean_absolute_difference_in_changes_between_members_as_percent_of_their_mean_size": 8.7}}}]}